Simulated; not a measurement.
{"formula": "RbTl2CeCl6", "space_group": "P2_1/c", "property": "magnetic ordering temperature, exchange couplings and magnons", "method": {"name": "r²SCAN+U (U = 1 eV on Ce) fit to collinear orders' energies, with a classical Monte Carlo", "program": "The DFT code and UppASD 6.0.2", "known_error": "Our tests had too few crystals with such spins to give its error."}, "notes": ["These values belong to the calculated collinear order, which may well not be the real one, and another order would have others.", "The couplings are from the energies of collinear orders, with the relaxed crystal held. 13 runs were made, in cells of up to 40 atoms. The k-meshes have 8 to 18 points.", "The remaining notes are on the crystal's structure and ground state.", "In our tests on UO₂, CeO₂ and CeF₃, the gap in r²SCAN+U was about 1 to 3 eV too narrow (against the measured gaps in Chen and Kaltsoyannis, J. Phys. Chem. C 126, 11426, 2022; Lukens et al., Chemical Science, 2023; and Itoh et al., Journal of Luminescence, 2009).", "r²SCAN+U can choose the wrong magnetic order, or give one to a crystal that really has none."], "caution": "The crystal's structure or ground state is in some doubt; see the notes after the results.", "values": {"curie_temperature_K": null}, "structure": {"cell": {"a": 7.496, "b": 8.442, "c": 12.767, "beta": 121.67}, "sites": [["Rb", "2a", 0, 0, 0], ["Tl", "4e", 0.2033, 0.0706, 0.7304], ["Ce", "2d", 0.5, 0, 0.5], ["Cl", "4e", 0.1482, 0.1603, 0.4609], ["Cl", "4e", 0.2493, 0.732, 0.4073], ["Cl", "4e", 0.4142, 0.0813, 0.2678]], "relaxed_in": "r²SCAN+U (U = 1 eV on Ce)", "starting_structure": "a calculated one from the Alexandria database"}, "ground_state": {"method": "r²SCAN+U", "program": "dft", "energy_above_hull_meV_per_atom": 31, "magnetic_order": "ferromagnetic", "kind_of_order_is_decided_in_this_method": false}, "notes_on_the_results": {"notes": ["Because of the f moments of Ce, none of the figures below is given as a value.", "They are fitted to E = −Σ J e·e over pairs of unit vectors, so a positive J favours parallel spins. There are 4 couplings, out to 8.4 Å, which take in those of longer bonds. Of the couplings, 1 is too small to tell from none, and taken as none. The fit misses the energies by 0.00 meV per spin, where those energies span 0.00 meV per spin. The spins are Ce 1.0 μB, by the orders' net moments. Spin–orbit coupling is left out, and the functional describes the f moments of Ce badly, so what follows may be far from the truth.", "No coupling reaches 0.01 meV, so its spins are as good as free, and there are no values.", "The remaining notes are on the crystal's structure and ground state.", "The magnetic order is undecided, since the lowest states are too close to rank with confidence. The spins lie 7.5 Å or more apart and hardly couple, so they would be paramagnetic at all but the lowest temperatures."]}, "run_times": {"this_property": ["r²SCAN+U single point, 13 runs (spin-polarised): from 31 s (20 atoms, 18 k-points) to 1.7 min (40 atoms, 12 k-points) on 16 vCPUs, summing to 14 min."]}}